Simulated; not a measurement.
{"formula": "Y2GaSb", "space_group": "Cmcm", "property": "electric field gradients and quadrupole couplings", "method": {"name": "r²SCAN+rVV10", "program": "dft", "known_error": "In our tests on 74 crystals, 83 quadrupole couplings of various elements lay typically 10% from the measured ones, and within 25% four times in five, though small ones can be far off."}, "notes": ["The gradients are for atoms at rest. Vzz is the tensor's principal value of largest size. A coupling is the size of eQVzz/h, for the isotope's tabulated quadrupole moment Q (Stone, IAEA, INDC(NDS)-0833, 2021). A site's number counts its element's sites in the structure's order.", "Spin–orbit coupling is left out, which can move the gradients at and beside Sb. In our tests it moved some heavy elements' by next to nothing, and Bi's in Bi₂Se₃ by over half."], "caution": "Some of these results are doubtful; see the notes after them.", "structure": {"cell": {"a": 4.385, "b": 23.253, "c": 4.215}, "sites": [["Y", "4c", 0, 0.0599, 0.25], ["Y", "4c", 0, 0.3216, 0.25], ["Ga", "4c", 0, 0.4644, 0.25], ["Sb", "4c", 0, 0.1885, 0.25]], "relaxed_in": "r²SCAN+rVV10", "starting_structure": "a calculated one from the Alexandria database"}, "values": {"sites": {"Y1": {"Vzz_1e21_V_per_m2": 2.42, "asymmetry": 0.91}, "Y2": {"Vzz_1e21_V_per_m2": 2.97, "asymmetry": 0.09}, "Ga": {"Vzz_1e21_V_per_m2": -5.16, "asymmetry": 0.61, "isotope": "69Ga", "quadrupole_coupling_size_MHz": 21.3, "highest_NQR_line_MHz": 11.3}, "Sb": {"Vzz_1e21_V_per_m2": -1.74, "asymmetry": 0.28, "Vzz_axis": "along b (towards a neighbouring Y)", "isotope": "121Sb", "quadrupole_coupling_size_MHz": 22.8, "highest_NQR_line_MHz": 6.75}}}, "ground_state": {"method": "r²SCAN+rVV10", "program": "dft", "energy_above_hull_meV_per_atom": 45, "magnetic_order": "none"}, "notes_on_the_results": {"notes": ["By Löwdin's projections, Sb's p orbital along the axis of Vzz holds 1.33 electrons, and the two across it 1.32 each on average. These counts move charge from anions to cations, so they compare only between sites with like neighbours, and to about 0.03 electron. In our tests an imbalance of under 0.2 electron followed the gradient poorly.", "At Y1, Y2 and Ga, a coarser mesh of k-points may change the gradient by up to a quarter, or by 0.04 × 10²¹ V/m² where it is small.", "Where the asymmetry is near 1, Vzz's sign and axis say little."]}, "run_times": {"this_property": ["r²SCAN+rVV10 single point with electric field gradients, 2 runs (8 atoms): 12 s (880 k-points) and 19 s (1,980 k-points) on 16 vCPUs (AMD EPYC).", "r²SCAN+rVV10 single point (8 atoms, 480 k-points): 14 s on 16 vCPUs (AMD EPYC).", "Together these used 12 vCPU-minutes."]}}